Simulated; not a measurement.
{"formula": "ZnGeP2", "space_group": "I-42d", "property": "core-level shift in X-ray photoemission", "of": {"line": "Zn 2p", "reference": "zinc, in space group 194"}, "method": {"name": "r²SCAN without spin–orbit coupling, with a core electron taken out of one atom in a supercell of 64 atoms, and the valence electrons relaxed (ΔSCF). Our own script subtracts the reference crystal's result", "program": "VASP 6.6.1, with our DFT code and pydefect 0.10.1 for a charged supercell's images", "known_error": "In our tests on 31 lines of mostly covalent crystals with a gap and no oxygen or halogen, it missed the measured shifts by 0.3 eV on average, usually too high, and by about 0.9 in diamond, AlN and ZnS, while in ionic oxides most shifts were about 1 eV too high."}, "notes": ["The hole leaves the supercell charged. The screening part includes a correction of +0.18 eV for its periodic images, with the electrons' permittivity of 10.5 to 10.7 that our DFT code gives in r²SCAN.", "Counted from the valence band's top, as the known error's measurements of such crystals are too, a shift tells as much of that top as of the atom's charge. Counted from the Fermi level, as most spectra are, the line would lie higher by up to that top's real distance from the conduction band. The top is r²SCAN's, whose error differs between kinds of state, so a small shift between two crystals with unlike tops may be the functional's.", "A positive shift is a higher binding energy than the reference's. The initial-state part is from the level's depth in the ground state, and the screening part is positive where the hole is screened less well than in the reference. Satellites, vibrations and surfaces are left out.", "The level's depth is from the crystal's own cell, and the screening part from two runs of the supercell with the same settings, with the hole and without. There the hole's atom is a species of its own, and the others may have softer PAW files.", "The reference was calculated at its measured structure.", "The remaining notes are on the crystal's structure and ground state.", "The gap in r²SCAN is typically 20 to 30% too narrow, by our tests."], "caution": "The crystal's structure or ground state is in some doubt; see the notes after the results.", "structure": {"cell": {"a": 5.446, "c": 10.73}, "sites": [["Zn", "4a", 0, 0, 0], ["Ge", "4b", 0, 0, 0.5], ["P", "8d", 0.2542, 0.25, 0.125]], "relaxed_in": "r²SCAN", "starting_structure": "a measured one from the Crystallography Open Database"}, "values": {"binding_energy_from_the_valence_band_top_eV": 1021.35, "binding_energy_shift_eV": -0.45, "initial_state_part_eV": -0.96, "screening_part_eV": 0.51, "counted_from": "the valence band's top", "reference_counted_from": "the Fermi level"}, "ground_state": {"method": "r²SCAN", "program": "our DFT code", "energy_above_hull_meV_per_atom": 0, "magnetic_order": "none"}, "notes_on_the_results": {"notes": ["The remaining notes are on the crystal's structure and ground state.", "Learned potentials relaxed some other structures of this formula and put them higher, and DFT didn't calculate them, so one may still be lower."]}, "run_times": {"this_property": ["Our DFT code, r²SCAN DFPT permittivity and Born charges with their ground state (8 atoms, 147 k-points, 147-point k-mesh for the density and further k-points of its own for the field's response): 12 s on 16 vCPUs (AMD EPYC).", "pydefect, image-charge correction: 1 s on 4 vCPUs (Intel Xeon).", "Its runs, timed or not, include those on its reference."]}}